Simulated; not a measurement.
{"formula": "C12H12N8NiO", "space_group": "P-1", "property": "orbital make-up of the electronic states", "method": {"name": "r²SCAN+rVV10, with Löwdin's projections of the states", "program": "our DFT code", "known_error": "In our tests on 61 crystals, our DFT code and VASP agreed within 0.05 eV on a centre and 1 point on a share nine times in ten, but another choice of orbitals often changes a share by 10 to 60% of itself, and typically moves a centre by 0.1 eV, or by 0.3 for an early metal's d and 0.7 for a metal's p."}, "notes": ["Our DFT code projects the states on free atoms' orbitals, made orthogonal by Löwdin's method, and our own script averages over energy, so counts and shares are approximate.", "A shell's centre is the mean energy of the middle 80% of its filled states, over all its element's atoms, and its marks are the means around their 10% and 90% points. Its count includes its share of the bonds, so a formally empty shell has one too.", "Energies are from the valence-band top, and states are counted down to −12 eV. A shell may have gaps between its marks, so its centre is a mean and needn't be a level. Weight in a distant band can pull a mark far out, and the centre too.", "The shares of the highest filled and the lowest empty state are means over any states that are degenerate with them. Those within 0.3 eV can differ, since a flatter band nearby can outweigh that state.", "The rest of the states lies in shells that aren't named, such as most elements' outer s, or in no orbital, as between the atoms. Most metals' empty p shells aren't projected on, so their neighbours' counts and shares take in part of that weight.", "The remaining notes are on the crystal's structure and ground state.", "Without a U, the gap in r²SCAN+rVV10 of a compound with moments on an open d shell can be several times too narrow.", "r²SCAN+rVV10 can choose the wrong magnetic order, or give one to a crystal that really has none."], "caution": "Some of these results are doubtful; see the notes after them.", "structure": {"cell": {"a": 8.364, "b": 8.521, "c": 10.553, "alpha": 76.56, "beta": 75.01, "gamma": 89.09}, "sites": [["Ni", "1a", 0, 0, 0], ["Ni", "1b", 0, 0, 0.5], ["C", "2i", 0.0273, 0.5952, 0.3014], ["C", "2i", 0.1419, 0.1684, 0.4859], ["C", "2i", 0.1598, 0.2106, 0.1483], ["C", "2i", 0.1489, 0.8498, 0.5419], ["C", "2i", 0.1874, 0.6504, 0.2829], ["C", "2i", 0.2092, 0.795, 0.1834], ["C", "2i", 0.2046, 0.2931, 0.7998], ["C", "2i", 0.2788, 0.3385, 0.1113], ["C", "2i", 0.3054, 0.3941, 0.9737], ["C", "2i", 0.3251, 0.8955, 0.81], ["C", "2i", 0.4307, 0.135, 0.6859], ["C", "2i", 0.461, 0.9729, 0.7064], ["O", "2i", 0.4685, 0.5672, 0.6759], ["N", "2i", 0.0383, 0.2956, 0.7843], ["N", "2i", 0.0719, 0.8276, 0.1427], ["N", "2i", 0.1155, 0.1884, 0.0413], ["N", "2i", 0.2032, 0.3029, 0.9355], ["N", "2i", 0.2182, 1.0021, 0.8512], ["N", "2i", 0.2294, 0.2792, 0.4723], ["N", "2i", 0.2361, 0.7485, 0.572], ["N", "2i", 0.2838, 0.1479, 0.7735], ["H", "2i", 0.0446, 0.5104, 0.6325], ["H", "2i", 0.1038, 0.1342, 0.2468], ["H", "2i", 0.275, 0.5945, 0.336], ["H", "2i", 0.2792, 0.3959, 0.7287], ["H", "2i", 0.3165, 0.8774, 0.1396], ["H", "2i", 0.2984, 0.7684, 0.8552], ["H", "2i", 0.3357, 0.3836, 0.1773], ["H", "2i", 0.3864, 0.4872, 0.898], ["H", "2i", 0.3896, 0.6366, 0.6372], ["H", "2i", 0.4231, 0.3869, 0.3816], ["H", "2i", 0.4355, 0.0821, 0.3486], ["H", "2i", 0.499, 0.24, 0.6161]], "relaxed_in": "r²SCAN+rVV10", "starting_structure": "a measured one from the Crystallography Open Database"}, "values": {"filled_shells": {"Ni 3d": {"electrons_per_atom": 8.5, "centre_eV": -1.39, "lower_mark_eV": -4.7, "upper_mark_eV": -0.1}, "C 2p": {"electrons_per_atom": 2.7, "centre_eV": -4.89, "lower_mark_eV": -9.7, "upper_mark_eV": -1.3}, "O 2p": {"electrons_per_atom": 5.1, "centre_eV": -3.42, "lower_mark_eV": -7.5, "upper_mark_eV": -1.4}, "N 2p": {"electrons_per_atom": 3.3, "centre_eV": -4.57, "lower_mark_eV": -10.0, "upper_mark_eV": -1.2}, "H 1s": {"electrons_per_atom": 0.6, "centre_eV": -6.7, "lower_mark_eV": -10.1, "upper_mark_eV": -4.6}}, "shares_within_0.3_eV_of_the_valence_band_top_percent": {"Ni 3d": 66, "N 2p": 16, "C 2p": 5, "H 1s": 1, "the rest": 12}, "shares_within_0.3_eV_of_the_conduction_band_bottom_percent": {"Ni 3d": 73, "N 2p": 12, "C 2p": 5, "H 1s": 1, "the rest": 9}, "shares_of_the_highest_filled_state_percent": {"Ni 3d": 82, "N 2p": 4, "C 2p": 3, "the rest": 11}, "shares_of_the_lowest_empty_state_percent": {"Ni 3d": 69, "N 2p": 13, "C 2p": 8, "H 1s": 1, "the rest": 9}, "other_spins_edge_below_the_valence_band_top_eV": 0.01, "other_spins_edge_above_the_conduction_band_bottom_eV": 0.32, "top_and_bottom_have_opposite_spins": true}, "ground_state": {"method": "r²SCAN+rVV10", "program": "our DFT code", "energy_above_hull_meV_per_atom": 270, "magnetic_order": "ferromagnetic", "kind_of_order_is_decided_in_this_method": false}, "notes_on_the_results": {"notes": ["What a shell has below the lowest energy that is counted, as in the 2s bands of N, O and F, is left out, so its count can be short. That limit may run through a band here, so the marks and centres of N 2p and H 1s may depend on it.", "The remaining notes are on the crystal's structure and ground state.", "Its volume ends 5% smaller than in the measured structure from which it began. The calculation leaves out thermal and zero-point expansion.", "The magnetic order is undecided, since the lowest states are too close to rank with confidence. The spins lie 8.4 Å or more apart and hardly couple, so they would be paramagnetic at all but the lowest temperatures."]}, "run_times": {"this_property": ["Our DFT code, r²SCAN+rVV10 single point with density of states (68 atoms, 3×3×3 k-mesh, 294-point k-mesh for the density of states, spin-polarised): 6.2 min on 16 vCPUs (Intel Xeon)."]}}